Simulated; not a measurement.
{"formula": "Co2MnAl", "space_group": "Fm-3m", "property": "optical response and colour of a metal", "method": {"name": "r²SCAN", "program": "dft", "known_error": "In our tests on 21 metals, its reflectance near 633 nm missed the measured one by 4 percentage points in the median, but by 19 to 28 in copper, TiN and AuAl₂, and in an earlier test by 38 in VN."}, "notes": ["The spectrum is that of independent particles, without local fields or spin–orbit coupling. The free electrons' damping isn't calculated, but taken as 0.1 eV. The transitions between bands are smeared by 0.1 eV, and their lifetimes, which would smooth peaks and dips, are left out.", "A reflectance is a flat surface's at normal incidence, and the colour is that of its mirror reflection in daylight. They and ε are means over polarisations. The film is free-standing and has that mean ε, and the sunlight is AM1.5G. The sphere is far smaller than the wavelength, and a value for a range is a mean over photon energy. The dip is the lowest clear local minimum from 390 to 750 nm, and its place is only rough.", "These are the figures of the magnetic order that is given, and can change much with that order. The plasma energy and colour can be far off if the moments are false.", "The lowest plasmon is taken as the first energy at which ε₁ rises through zero with an ε₂ under 2, or under 5 if that zero is sharp. The strongest peak of energy loss can lie far higher. Over 8 eV ε₁ often grazes zero, so the plasmon can be many eV wide, and another zero could have counted. Its energy hasn't been tested against measurement.", "The remaining notes are on the crystal's structure and ground state.", "r²SCAN can give a metal moments that are too large, or that the real one lacks, and can choose the wrong order."], "values": {"unscreened_plasma_energy_of_free_electrons_eV": 2.32, "lowest_plasmon_eV": 16.99, "interband_onset_eV": null, "reflectance_percent": {"450 nm": 54, "550 nm": 47, "633 nm": 44, "650 nm": 44}, "permittivity_at_633_nm": {"ε1": 12, "ε2": 16}, "dip_in_reflectance": {"wavelength_nm": 700, "reflectance_percent": 42}, "interband_ε2": {"0.5 eV": 56, "0.75 eV": 30, "1 eV": 23, "1.25 eV": 20, "1.5 eV": 20, "2 eV": 15, "3 eV": 34, "5 eV": 6.0}, "colour_CIELAB": {"L*": 74, "a*": 0, "b*": -8, "C*": 8}, "sunlight_absorbed_by_an_opaque_piece_percent": 49, "daylight_through_a_10_nm_film_percent": 23, "absorption_of_a_small_sphere_in_water_um2_per_um3": {"400 to 700 nm": 7.4, "700 to 1350 nm": 5.6}, "mean_interband_ε2_from_800_to_2500_nm": 27}, "structure": {"cell": {"a": 5.661}, "sites": [["Co", "8c", 0.25, 0.25, 0.25], ["Mn", "4a", 0, 0, 0], ["Al", "4b", 0.5, 0.5, 0.5]], "relaxed_in": "r²SCAN", "starting_structure": "a calculated one from the Materials Project"}, "ground_state": {"method": "r²SCAN", "program": "dft", "energy_above_hull_meV_per_atom": 0, "magnetic_order": "ferromagnetic"}, "notes_on_the_results": {"notes": ["The mean ε₁ first rises through zero at 0.84 eV, but with an ε₂ of 25 that is too damped to count as a plasmon. The lowest zero that is sharp, or has little loss, is the plasmon at 16.99 eV.", "Up to 8 eV, the mean ε₂ of the transitions between bands has a local peak of 36 at 3.0 eV. It is already over 1 at 0.3 eV, the lowest energy that is looked at, so no onset is given. A clear window, in which it stays under 1 just above the plasmon, is looked for only where the plasmon lies under 5 eV.", "Between 0.5 and 5 eV, a small sphere of it in water absorbs with its most prominent peak at 1.68 eV, where its cross-section for each volume is 7.8 μm² per μm³ and ε is 7.2 + 16i. By 5 eV that cross-section has risen further, to 82. The sphere's plasmon needs ε₁ near −3.5 and a small ε₂."]}, "run_times": {"this_property": ["r²SCAN single point with independent-particle optics (4 atoms, 17×17×17 k-mesh, 31 empty bands, spin-polarised): 6.6 min on 4 vCPUs (AMD EPYC)."]}}